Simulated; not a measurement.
{"formula": "Ba3CaAl8", "space_group": "R3m", "property": "orbital make-up of the electronic states", "method": {"name": "r²SCAN, with Löwdin's projections of the states", "program": "our DFT code", "known_error": "In our tests on 61 crystals, our DFT code and VASP agreed within 0.05 eV on a centre and 1 point on a share nine times in ten, but another choice of orbitals often changes a share by 10 to 60% of itself, and typically moves a centre by 0.1 eV, or by 0.3 for an early metal's d and 0.7 for a metal's p."}, "notes": ["Our DFT code projects the states on free atoms' orbitals, made orthogonal by Löwdin's method, and our own script averages over energy, so counts and shares are approximate.", "A shell's centre is the mean energy of the middle 80% of its filled states, over all its element's atoms, and its marks are the means around their 10% and 90% points. Its count includes its share of the bonds, so a formally empty shell has one too.", "Energies are from the Fermi level, and states are counted down to −17 eV. A shell may have gaps between its marks, so its centre is a mean and needn't be a level. Weight in a distant band can pull a mark far out, and the centre too.", "Densities of states are of both spins, and are converged to about 5%, except beside narrow peaks and in dips. Those at the Fermi level are averaged over about 0.1 eV, so beside a steep edge they take in its tail.", "The rest of the states lies in shells that aren't named, such as most elements' outer s, or in no orbital, as between the atoms. Most metals' empty p shells aren't projected on, so their neighbours' counts and shares take in part of that weight.", "The empty d shells of Ba and Ca are projected on for the shares, and not for the counts.", "The d shells of Ba and Ca are wide enough to take in part of the neighbours' states, so their weight at the Fermi level can be too high.", "These states are calculated without spin–orbit coupling, which would split Ba 5p."], "structure": {"cell": {"a": 5.925, "c": 29.11}, "sites": [["Ba", "3a", 0, 0, 0], ["Ba", "3a", 0, 0, 0.125], ["Ba", "3a", 0, 0, 0.5], ["Ca", "3a", 0, 0, 0.6252], ["Al", "3a", 0, 0, 0.3132], ["Al", "3a", 0, 0, 0.8115], ["Al", "9b", 0.1667, 0.8333, 0.8979], ["Al", "9b", 0.1671, 0.8329, 0.3938]], "relaxed_in": "r²SCAN", "starting_structure": "a calculated one from the Alexandria database"}, "values": {"filled_shells": {"Ba 5p": {"electrons_per_atom": 5.9, "centre_eV": -13.52, "lower_mark_eV": -14.1, "upper_mark_eV": -12.1}, "Al 3p": {"electrons_per_atom": 2.5, "centre_eV": -2.43, "lower_mark_eV": -7.1, "upper_mark_eV": -0.5}}, "states_at_the_fermi_level_per_eV_per_atom": 0.5, "mean_states_per_eV_per_atom_in_ranges_from_the_fermi_level": {"−1.5 to 0 eV": 0.58, "−0.3 to 0 eV": 0.57, "0 to 0.3 eV": 0.41, "0 to 1.5 eV": 0.42}, "shares_at_the_fermi_level_percent": {"Al 3p": 53, "Ba 5d": 25, "Ca 3d": 7, "the rest": 16}, "states_at_the_fermi_level_per_eV_per_atom_of_its_element": {"Ba 5d": 0.49, "Ca 3d": 0.4, "Al 3p": 0.39}}, "ground_state": {"method": "r²SCAN", "program": "our DFT code", "energy_above_hull_meV_per_atom": 71, "magnetic_order": "none"}, "notes_on_the_results": {"notes": ["Within 1.5 eV of the Fermi level the density of states, per eV and atom and averaged over about 0.1 eV, is highest (0.91) at −1.20 eV. It stays above half of that from −1.93 to −0.78 eV, which reaches beyond those 1.5 eV. Within 1.5 eV of the Fermi level it is lowest (0.16) at +0.95 eV."]}, "run_times": {"this_property": ["Our DFT code, r²SCAN single point with density of states, 2 runs (12 atoms, 7×7×7 k-mesh, 13×13×13 k-mesh for the density of states): 42 to 46 s each on 16 vCPUs (AMD EPYC).", "Of these, the runs added for the analysis of the shells (methods run: r²SCAN) used 12 vCPU-minutes.", "Of these, the runs added for the analysis of the Fermi level (methods run: r²SCAN) used 11 vCPU-minutes.", "A calculation may also rest on runs that weren't added for it."]}}